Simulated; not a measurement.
{"guest": "O", "face": "γ-TiAl(110)", "about": "O in place of Al, from the face inwards. That bears on whether it gathers at the face of a growing film of TiAl, or is buried in it. The face was cut from the crystal with a = 2.81, c = 4.06 Å, with Al outermost. Its indices are those of the usual four-atom cell, whose a is √2 times that one. In r²SCAN+rVV10 a thinner clean slab has a lower magnetic state, which isn't used.", "method": "Plane-wave PAW DFT in VASP 6.6.1, with its usual datasets at 450 eV. rev-vdW-DF2 made the structures, from the proposals of the learned potential PET-MAD. RPBE, BEEF-vdW and r²SCAN+rVV10 are single points on those, with all lengths scaled to each one's own lattice. The face is an ideal one, in a small cell with no other defect, and energies are electronic unless they say otherwise. The slab is Al30Ti24, 11.2 Å thick with its lowest 18 atoms held, in a cell of 0.68 nm² by 24.7 Å. Its k-mesh is 3×3 for structures and 4×4 shifted for energies, which are extrapolated from a Gaussian smearing of 0.2 eV, and have a dipole correction. The slab's runs have no spin, and each state was tested for a magnet from one start in rev-vdW-DF2. Against rev-vdW-DF2's, lengths are +1.2% in RPBE, +0.4% in BEEF-vdW, +0.0% in r²SCAN+rVV10. The guest is counted from H2O less H2, in the gas, and the atom that it replaces from solid Al, which needn't be in equilibrium with this compound.", "search": "One Al atom was replaced in each of 3 of its planes. At each site, PET-MAD relaxed 32 starts up to 1.5 Å off the site, and DFT the lowest one or two that stayed within 2.4 Å of it and left the other atoms on theirs. Any structure in which whole planes of the film had slid was set aside, even if lower, since these values are for the unfaulted film. The guest may be lower between the atoms, on top of the face, or where a neighbour has filled the site, none of which is sought here, and nor is any barrier.", "known_errors": ["Our check against measurements, mostly quoted ones, had only lone atoms in pure metals, with no halogen and only two on a lattice site. It added the interstitials' zero-point energies. For the deepest H's energy against the enthalpy of solution in the bulk, in 14 cases (H), rev-vdW-DF2 was off by a mean 0.11 eV (24% of their mean size), and by 21% in the changes between them, which met our mark. The first figure is 42% in RPBE, 52% in BEEF-vdW and 23% in r²SCAN+rVV10. For the face's state against the deepest, beside the enthalpy of segregation, in 15 cases (C, S, Si and H), rev-vdW-DF2 was off by a mean 0.29 eV (23% of their mean size), and by 56% in the changes between them, which missed our mark. The first figure is 25% in RPBE, 25% in BEEF-vdW and 30% in r²SCAN+rVV10. Those on a lattice site were off by 0.70 eV (50%) and 0.75 eV (79%), against measurements that we had marked beforehand as weak.", "In random samples, the differences between a case's states and tops moved by a mean 0.01 eV (1% of their mean size) and at most 0.10 eV, in 174 cases, with two more k-points each way in rev-vdW-DF2. Lone atoms' formation energies then moved by a mean 0.01 eV (1% of their mean size) and at most 0.14 eV, in 171 cases. The Bader charges' grid wasn't tested.", "Our DFT code, a second code with its own datasets, differed on the energies between states and tops by a mean 0.02 eV (1% of their mean size) and at most 0.14 eV, in 122 cases, and in r²SCAN+rVV10 by a mean 0.02 eV (1% of their mean size) and at most 0.15 eV, in 122 cases. It didn't repeat the formation energies.", "On lattice sites, a larger slab moved those differences in rev-vdW-DF2 by a mean 0.11 eV (13% of their mean size) and at most 0.53 eV, in 18 cases, and the formation energies by a mean 0.09 eV (5% of their mean size) and at most 0.59 eV, in 20 cases.", "Between the atoms, a larger slab moved those differences in rev-vdW-DF2 by a mean 0.08 eV (4% of their mean size) and at most 0.37 eV, in 9 cases, and the formation energies by a mean 0.05 eV (4% of their mean size) and at most 0.20 eV, in 9 cases.", "With three times the starts, on the same potential, 1 of 119 states and 1 of 15 tops were new or over 0.05 eV lower."], "sites": [{"site_under_the_outermost_atoms_Å": 0.0, "the_guest_lies": "beside or over the vacancy, rather than in it", "formation_energy_eV": {"rev-vdW-DF2": -0.48, "RPBE": -0.16, "BEEF-vdW": -0.4, "r²SCAN+rVV10": -0.41, "range": "0.32 eV, 88% of their mean size", "signs": "agree"}, "energy_over_that_at_5.5_Å_eV": {"rev-vdW-DF2": -0.75, "RPBE": -1.02, "BEEF-vdW": -1.08, "r²SCAN+rVV10": -0.88, "range": "0.33 eV, 35% of their mean size", "signs": "agree"}, "in_rev-vdW-DF2": {"move_off_the_site_Å": 1.44, "height_over_the_clean_face's_outermost_atoms_Å": 0.16, "nearest_neighbours_Å": {"Al": [1.83], "Ti": [1.96, 1.97]}, "bader_charge_e": -1.4, "largest_move_of_a_film_atom_Å": 0.59, "it_and_its_neighbours_Å": "O 0.00 0.00 0.16; Al -0.58 1.73 0.13; Ti -1.54 -0.61 -0.89; Ti 1.58 0.45 -0.92"}}, {"site_under_the_outermost_atoms_Å": 2.7, "the_guest_lies": "beside or over the vacancy, rather than in it", "formation_energy_eV": {"rev-vdW-DF2": 0.12, "RPBE": 0.71, "BEEF-vdW": 0.52, "r²SCAN+rVV10": 0.33, "range": "0.59 eV, 140% of their mean size", "signs": "agree"}, "energy_over_that_at_5.5_Å_eV": {"rev-vdW-DF2": -0.15, "RPBE": -0.14, "BEEF-vdW": -0.15, "r²SCAN+rVV10": -0.14, "range": "0.01 eV, 7% of their mean size", "signs": "agree"}, "in_rev-vdW-DF2": {"move_off_the_site_Å": 2.18, "height_over_the_clean_face's_outermost_atoms_Å": -2.72, "nearest_neighbours_Å": {"Al": [1.98], "Ti": [2.05, 2.05, 2.05, 2.05]}, "bader_charge_e": -1.52, "largest_move_of_a_film_atom_Å": 0.09, "it_and_its_neighbours_Å": "O 0.00 0.00 -2.72; Al 1.87 0.65 -2.73; Ti 0.34 -1.38 -1.25; Ti -0.59 1.29 -1.24; Ti -0.62 1.30 -4.18; Ti 0.31 -1.41 -4.18"}}, {"site_under_the_outermost_atoms_Å": 5.5, "the_guest_lies": "beside or over the vacancy, rather than in it", "formation_energy_eV": {"rev-vdW-DF2": 0.27, "RPBE": 0.86, "BEEF-vdW": 0.68, "r²SCAN+rVV10": 0.47, "range": "0.59 eV, 104% of their mean size", "signs": "agree"}, "in_rev-vdW-DF2": {"move_off_the_site_Å": 2.21, "height_over_the_clean_face's_outermost_atoms_Å": -5.52, "nearest_neighbours_Å": {"Al": [1.95], "Ti": [2.04, 2.04, 2.04, 2.04]}, "bader_charge_e": -1.53, "largest_move_of_a_film_atom_Å": 0.1, "it_and_its_neighbours_Å": "O 0.00 0.00 -5.52; Al 1.84 0.63 -5.53; Ti 0.27 -1.44 -4.10; Ti 0.26 -1.44 -6.95; Ti -0.68 1.29 -6.95; Ti -0.67 1.30 -4.09"}}], "run_times": ["rev-vdW-DF2 single points on a crystal at several volumes in VASP, 2 runs (1 to 2 atoms): 267 to 364 s each on 16 vCPUs (AMD EPYC, Intel Xeon).", "RPBE single points on a crystal at several volumes in VASP, 2 runs (1 to 2 atoms): 19 to 44 s each on 16 vCPUs (AMD EPYC).", "BEEF-vdW single points on a crystal at several volumes in VASP, 2 runs (1 to 2 atoms): 256 to 347 s each on 16 vCPUs (AMD EPYC, Intel Xeon).", "r²SCAN+rVV10 single points on a crystal at several volumes in VASP, 2 runs (1 to 2 atoms): 100 to 143 s each on 16 vCPUs (AMD EPYC).", "a search with the learned potential PET-MAD, 4 runs (54 atoms): 42 to 86 s each on 16 vCPUs (AMD EPYC).", "rev-vdW-DF2 relaxation of a slab in VASP, with the learned potential PET-MAD choosing the steps, 6 runs (54 atoms): 562 to 2,106 s each on 16 vCPUs (AMD EPYC, Intel Xeon).", "rev-vdW-DF2 single point on a slab in VASP, with Bader's charges by critic2, 4 runs (54 atoms): 426 to 765 s each on 16 vCPUs (AMD EPYC, Intel Xeon).", "RPBE, BEEF-vdW and r²SCAN+rVV10 single points on a slab in VASP, 4 runs (54 atoms): 1,870 to 2,419 s each on 16 vCPUs (AMD EPYC).", "rev-vdW-DF2 test for spin in VASP, 4 runs (54 atoms): 1,422 to 1,667 s each on 16 vCPUs (AMD EPYC).", "rev-vdW-DF2 relaxation of a molecule, and its single points in four functionals, in VASP, 2 runs (2 to 3 atoms): 132 to 209 s each on 16 vCPUs (AMD EPYC)."]}